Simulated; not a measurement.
{"formula": "CsK4AuBi2", "space_group": "P6_3/mmc", "property": "Mössbauer parameters", "of": {"nucleus": "197Au"}, "method": {"name": "r²SCAN+rVV10", "program": "dft", "known_error": "Those of linear gold(I) were 11 to 38% too small, and those of square-planar gold(III) up to 1.9 mm/s off, most of all where the measured one is near zero."}, "notes": ["Spin–orbit coupling is left out, which can move the gradients at and beside Au and Bi. In our tests it moved some heavy elements' by next to nothing, and Bi's in Bi₂Se₃ by over half.", "The line was fitted to shifts from −1.47 to +2.45 mm/s, so one outside that range may be further off.", "The remaining notes are on the crystal's structure and ground state.", "The ground state's two gaps alone don't show whether spin–orbit coupling has inverted the bands.", "Without spin–orbit coupling, the gap in r²SCAN+rVV10 of a compound of Pb, Bi or Po can be far wider than the real one, as it is in PbTe and Bi₂Te₃.", "With spin–orbit coupling a gap in r²SCAN+rVV10 is usually too narrow, unless the bands are inverted, so it needn't be nearer the real one than the gap without."], "values": {"sites": {"Au": {"isomer_shift_mm_per_s": null, "quadrupole_splitting_mm_per_s": -4.95, "Vzz_1e21_V_per_m2": -46.6, "asymmetry": 0, "Vzz_axis": "along c (towards a neighbouring Bi)"}}}, "structure": {"cell": {"a": 6.1, "c": 20.822}, "sites": [["Cs", "2c", "1/3", "2/3", 0.25], ["K", "4e", 0, 0, 0.1471], ["K", "4f", "1/3", "2/3", 0.0502], ["Au", "2d", "1/3", "2/3", 0.75], ["Bi", "4f", "1/3", "2/3", 0.6182]], "relaxed_in": "r²SCAN+rVV10", "starting_structure": "a calculated one, made by putting other elements into a structure from the Materials Project or the Crystallography Open Database and relaxing it with the learned potential PET-OMat"}, "ground_state": {"method": "r²SCAN+rVV10", "program": "dft", "energy_above_hull_meV_per_atom": 23, "magnetic_order": "none"}, "notes_on_the_results": {"notes": ["The parameters are for atoms at rest. Velocities are for the γ ray of 77.3 keV. The splitting has the sign of eQVzz, for the ground level's tabulated quadrupole moment Q of +547 mb (Stone, IAEA, INDC(NDS)-0833, 2021).", "At Au the isomer shift comes out as +4.14 mm/s.", "By Löwdin's projections in the DFT code, Au's d orbitals hold 9.74 electrons, and dxy + dx²−y² − (dxz + dyz)/2 − dz² is +0.11, with z along the axis of Vzz. These counts move charge from anions to cations, so they compare only between sites with like neighbours, and to about 0.03 electron. A positive imbalance makes Vzz more positive, but uneven p orbitals, which aren't counted, often outweigh it.", "The isomer shift is against a source in Pt, from the density at the nucleus by a straight line that is fitted to the measured shifts of 12 sites. It misses those by nearly a fifth of their range, so the shift isn't given as a value."]}, "run_times": {"this_property": ["r²SCAN+rVV10 single point with electric field gradients (16 atoms, 72 k-points): 62 s on 4 vCPUs (Intel Xeon).", "r²SCAN+rVV10 single point (16 atoms, 72 k-points): 49 s on 4 vCPUs (Intel Xeon).", "Together these used 7.4 vCPU-minutes."]}}